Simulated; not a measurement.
{"property": "core-level binding energies and their shifts (XPS)", "surface": "bare MgO(100)", "species": "What this step leaves on the surface.", "step": "Dissociative adsorption, on bare MgO(100): Si₂Cl₆ dissociates at its bond to SiCl₃", "equation": "Si₂Cl₆ → SiCl₃* + SiCl₃*", "notation": "A star marks what is bound to the surface. SiCl₃ is trichlorosilyl.", "molecules": ["Si₂Cl₆, hexachlorodisilane (HCDS)"], "structure_from": "r²SCAN+rVV10 in our DFT code relaxed it, after a search with a learned potential. In that functional the step's energy is -1.44 eV, where a negative one is downhill. That doesn't show that the step occurs, and the product may have lower forms.", "series": ["Core levels after a step on several surfaces: Si₂Cl₆ dissociates at its bond to SiCl₃, changing the surface"], "slab": "The slab was cut from the bulk crystal, with 3 planes, of which the lowest is held. Its back is bare and relaxed. Here its cell has 48 Mg, 48 O, 2 Si and 6 Cl in all, on 1.41 nm², which makes 0.71 of the added species per nm².", "definition": "A binding energy is the energy that takes one electron out of that atom's core shell, with the other electrons relaxed and the nuclei held, as in the main line of an X-ray photoelectron spectrum (XPS). It counts from the clean face's vacuum level, with the substrate's own lines held where they are on the clean face, as spectra are aligned in practice. A measured spectrum counts from the sample's Fermi level, and so lies several eV lower, so it's the distances between the lines here, the substrate's included, that compare with one. A shift is this line less the other, so that a positive one is a higher binding energy. Its initial-state part is the change in the depth of the shell's Kohn–Sham level without a hole, and its final-state part is the rest, which is negative where the hole is better screened. Satellites, multiplets and vibrations are left out.", "method": "Plane-wave PAW DFT in VASP 6.6.1, in r²SCAN, HSE06 and PBEsol, all on that one structure, with a cutoff of 450 eV, real-space projectors, Gaussian smearing of 0.05 eV, the Γ point, and the Coulomb kernel cut off across the vacuum. The PAW files are Mg_GW, O, Si_GW and Cl_GW. Each energy is the difference of two self-consistent total energies, with and without the hole (ΔSCF). The hole is spherical and has no spin, and the rest of the core is frozen. The runs have no spin. The electron leaves the slab. Our own classical correction turns the thin slab, with a hole in every cell, into a thick solid with one hole. It treats the hole as a charge in a layered dielectric (after Komsa and Pasquarello, Phys. Rev. Lett. 110, 095505, 2013), whose permittivity is the slab's own answer to a field in r²SCAN. With a hole the bands' fillings are held, with few or no empty bands, so VASP's warnings of too few bands and of their order are expected. The energy is minimised until a step gains under 3 meV, or for at most 16 steps (twice, if those still gain over 30), in PBEsol from the ground state's orbitals, and then in each other functional from the last one's. That aims at the state which grows out of the ground state, though where the hole pulls an empty level down, electrons can drift into it. Charges are Bader's, from critic2, and count the hole's own. They're only a rough guide to a shift, since a hole makes its atom's basin swell, and the border between two atoms of one element moves easily. So a species' gain of Bader electrons overstates what the hole draws from the slab, most of all where its atom is bonded to the surface. A bond here is a distance within about 0.4 Å of the sum of two covalent radii.", "scale": "The calculation gives only differences, so each functional is made to match one measured line of each element, which no shift depends on: Si 2p3/2 at 107.1 eV in SiH4 gas (our estimate from the 107.3 eV that Ozaki et al., 2016 give for Si 2p, which we take for the doublet's centre); Cl 2p3/2 at 207.39 eV in HCl gas (as given by Beach, 1985); Mg 2p3/2 at 49.5 eV from the Fermi level in magnesium (as given by the X-Ray Data Booklet), with HSE06 made to match r²SCAN on MgCp2 gas instead; O 1s at 539.9 eV in H2O gas (as given by Ozaki et al., 2016). ", "known_errors": "Our lab check was on OH, water and small molecules on oxides, half of them on TiO₂. r²SCAN missed 14 measured shifts between two lines of one element in one sample by 0.30 eV on average, or 11% of their mean size (HSE06 by 0.31 eV and PBEsol by 0.29 eV), and by 1.1 at most, and had the right sign in 14 of the 14 of 0.2 eV or more. It missed 4 distances between lines of unlike elements by 0.34 eV on average, or 0.16% (HSE06 by 0.26 eV and PBEsol by 0.53 eV), and by 0.5 at most. That met our own marks. It had no case like this one, with such a species on this sort of substrate, so these values' errors may be larger. The scale of Mg is set in a metallic crystal, and carries over to other materials less well. On such scales r²SCAN's binding energies of gases were off from measurements by -0.1 to +0.1 eV for Sn, -1.2 to -0.3 eV for Ti, -1.1 to -0.3 eV for Cr, +0.3 to +0.4 eV for Fe and +0.2 to +0.9 eV for Co (at most 0.3%), and no other element was tested. A distance between such a line and another element's has that error too, and shifts between like compounds should be surer. On the molecules by which we chose the PAW files, r²SCAN's shifts differed on average from those of all-electron PySCF, whose whole core relaxes, by 0.18 eV for Si (7%; 6 molecules; 0.11 eV in the final-state part alone), 0.09 eV for Cl (3%; 7 molecules; 0.03 eV in the final-state part alone), 0.29 eV for Mg (12%; 4 molecules; 0.07 eV in the final-state part alone) and 0.03 eV for O (2%; 8 molecules; 0.05 eV in the final-state part alone). In tests on a few insulators and semiconductors, a line moved by 0.03 eV on average and 0.16 at most with the holes twice as far apart, at the same coverage (21 holes, in PBEsol); by 0.03 eV on average and 0.10 at most with a thicker slab (9 holes, in PBEsol); by 0.01 eV on average and 0.08 at most with a finer k-mesh (15 holes, in PBEsol); by 0.03 eV on average and 0.13 at most with a cutoff of 600 eV and exact projectors (9 holes, in r²SCAN). Between our thin slabs of one compound, the distance of the substrate's own lines from each other varies by up to about 0.4 eV (0.7 in SrTiO₃). No shift of a surface species from a free molecule was checked against measurements, and such a one also has the error of the face's vacuum level. The lines are for this coverage, and include the field of the species in the other cells. In three PBEsol tests outside metals, a quarter of the coverage moved a line by 0.14 to 0.37 eV, or 14 to 27% of the species' change to the vacuum level. A line also depends on its structure: bonds 0.02 Å shorter moved one molecule's Hf 4f by 0.22 eV.", "substrate": {"about": "Its own lines are of a hole on one atom near the clean slab's middle, which is only 2 Å under its outermost atoms, moved by their initial-state shifts to the mean of that element's atoms there.", "binding_energy_eV": {"Mg 2p3/2": {"r²SCAN": 53.14, "HSE06": 53.14, "PBEsol": 53.01}, "O 1s": {"r²SCAN": 533.87, "HSE06": 533.69, "PBEsol": 534.04}}, "electronic_permittivity_in_the_slab's_middle_in_r²SCAN": 3.1, "change_of_the_vacuum_level_from_the_clean_face's_in_r²SCAN_eV": 1.26}, "lines": [{"line": "Si 2p3/2", "atom": "Si1", "which_is": "Si in Cl3Si, bonded to 3 Cl, and to O of the surface", "atoms_like_it_with_itself": 1, "bond_lengths_ang": {"Cl": [2.03, 2.03, 2.07], "surface O": [1.62]}, "height_over_the_clean_face's_outermost_heavy_atom_ang": 2.3, "binding_energy_eV": {"r²SCAN": 108.24, "HSE06": 108.29, "PBEsol": 107.99}, "shifts": [{"from": "free Si2Cl6's Si bonded to 3 Cl and Si", "eV": {"r²SCAN": -0.94, "HSE06": -1.01, "PBEsol": -1.06}, "initial-state_part_in_r²SCAN_eV": -0.32, "final-state_part_in_r²SCAN_eV": -0.62}], "in_r²SCAN": {"bader_charge_without_and_with_the_hole_e": [2.97, 2.56], "species'_gain_of_bader_electrons_with_the_hole": 0.3, "correction_for_the_hole's_images_already_included_eV": 2.22}}, {"line": "Cl 2p3/2", "atom": "Cl2", "which_is": "Cl in Cl3Si, bonded to Si, and to Mg of the surface", "atoms_like_it_with_itself": 2, "bond_lengths_ang": {"Si": [2.19], "surface Mg": [2.67]}, "height_over_the_clean_face's_outermost_heavy_atom_ang": 2.7, "binding_energy_eV": {"r²SCAN": 203.26, "HSE06": 203.17, "PBEsol": 203.27}, "shifts": [{"from": "free Si2Cl6's Cl bonded to Si", "eV": {"r²SCAN": -3.2, "HSE06": -3.29, "PBEsol": -3.16}, "initial-state_part_in_r²SCAN_eV": -2.04, "final-state_part_in_r²SCAN_eV": -1.16}], "in_r²SCAN": {"bader_charge_without_and_with_the_hole_e": [-0.8, -0.05], "species'_gain_of_bader_electrons_with_the_hole": 0.12, "correction_for_the_hole's_images_already_included_eV": 2.25}}, {"line": "Cl 2p3/2", "atom": "Cl3", "which_is": "Cl in Cl3Si, bonded to Si, and to Mg of the surface", "atoms_like_it_with_itself": 1, "bond_lengths_ang": {"Si": [2.07], "surface Mg": [2.68]}, "height_over_the_clean_face's_outermost_heavy_atom_ang": 2.7, "binding_energy_eV": {"r²SCAN": 204.97, "HSE06": 204.92, "PBEsol": 204.93}, "shifts": [{"from": "free Si2Cl6's Cl bonded to Si", "eV": {"r²SCAN": -1.49, "HSE06": -1.54, "PBEsol": -1.5}, "initial-state_part_in_r²SCAN_eV": -0.69, "final-state_part_in_r²SCAN_eV": -0.8}], "in_r²SCAN": {"bader_charge_without_and_with_the_hole_e": [-0.77, -0.01], "species'_gain_of_bader_electrons_with_the_hole": 0.13, "correction_for_the_hole's_images_already_included_eV": 2.23}}, {"line": "Si 2p3/2", "atom": "Si4", "which_is": "Si in Cl3Si, bonded to 3 Cl, and to Mg of the surface", "atoms_like_it_with_itself": 1, "bond_lengths_ang": {"Cl": [2.11, 2.19, 2.19], "surface Mg": [2.82]}, "height_over_the_clean_face's_outermost_heavy_atom_ang": 2.8, "binding_energy_eV": {"r²SCAN": 105.69, "HSE06": 105.82, "PBEsol": 105.72}, "shifts": [{"from": "free Si2Cl6's Si bonded to 3 Cl and Si", "eV": {"r²SCAN": -3.49, "HSE06": -3.48, "PBEsol": -3.34}, "initial-state_part_in_r²SCAN_eV": -2.74, "final-state_part_in_r²SCAN_eV": -0.75}], "in_r²SCAN": {"bader_charge_without_and_with_the_hole_e": [1.48, 1.22], "species'_gain_of_bader_electrons_with_the_hole": 0.17, "correction_for_the_hole's_images_already_included_eV": 2.29}}, {"line": "Cl 2p3/2", "atom": "Cl5", "which_is": "Cl in Cl3Si, bonded to Si", "atoms_like_it_with_itself": 1, "bond_lengths_ang": {"Si": [2.11]}, "height_over_the_clean_face's_outermost_heavy_atom_ang": 4.8, "binding_energy_eV": {"r²SCAN": 203.03, "HSE06": 202.97, "PBEsol": 203.05}, "shifts": [{"from": "free Si2Cl6's Cl bonded to Si", "eV": {"r²SCAN": -3.42, "HSE06": -3.49, "PBEsol": -3.37}, "initial-state_part_in_r²SCAN_eV": -2.43, "final-state_part_in_r²SCAN_eV": -0.99}], "in_r²SCAN": {"bader_charge_without_and_with_the_hole_e": [-0.76, 0.0], "species'_gain_of_bader_electrons_with_the_hole": 0.15, "correction_for_the_hole's_images_already_included_eV": 2.41}}, {"line": "Cl 2p3/2", "atom": "Cl6", "which_is": "Cl in Cl3Si, bonded to Si", "atoms_like_it_with_itself": 2, "bond_lengths_ang": {"Si": [2.03]}, "height_over_the_clean_face's_outermost_heavy_atom_ang": 3.1, "binding_energy_eV": {"r²SCAN": 204.96, "HSE06": 204.92, "PBEsol": 204.9}, "shifts": [{"from": "free Si2Cl6's Cl bonded to Si", "eV": {"r²SCAN": -1.5, "HSE06": -1.54, "PBEsol": -1.52}, "initial-state_part_in_r²SCAN_eV": -0.6, "final-state_part_in_r²SCAN_eV": -0.9}], "in_r²SCAN": {"bader_charge_without_and_with_the_hole_e": [-0.75, -0.02], "species'_gain_of_bader_electrons_with_the_hole": 0.14, "correction_for_the_hole's_images_already_included_eV": 2.26}}, {"line": "Mg 2p3/2", "atom": "Mg7", "which_is": "surface Mg bonded to 5 O, and to Cl of the species", "atoms_like_it_with_itself": 2, "bond_lengths_ang": {"O": [2.09, 2.1, 2.1, 2.18, 2.18], "species Cl": [2.67]}, "height_over_the_clean_face's_outermost_heavy_atom_ang": 0.1, "binding_energy_eV": {"r²SCAN": 53.69, "HSE06": 53.74, "PBEsol": 53.55}, "shifts": [{"from": "the substrate's own line", "eV": {"r²SCAN": 0.55, "HSE06": 0.59, "PBEsol": 0.54}, "initial-state_part_in_r²SCAN_eV": 0.42, "final-state_part_in_r²SCAN_eV": 0.13}], "in_r²SCAN": {"bader_charge_without_and_with_the_hole_e": [1.68, 2.27], "correction_for_the_hole's_images_already_included_eV": 2.02}}, {"line": "Mg 2p3/2", "atom": "Mg8", "which_is": "surface Mg bonded to 5 O, and to Cl of the species", "atoms_like_it_with_itself": 1, "bond_lengths_ang": {"O": [1.98, 2.07, 2.09, 2.09, 2.26], "species Cl": [2.68]}, "height_over_the_clean_face's_outermost_heavy_atom_ang": 0.0, "binding_energy_eV": {"r²SCAN": 54.06, "HSE06": 54.09, "PBEsol": 53.88}, "shifts": [{"from": "the substrate's own line", "eV": {"r²SCAN": 0.92, "HSE06": 0.95, "PBEsol": 0.88}, "initial-state_part_in_r²SCAN_eV": 0.8, "final-state_part_in_r²SCAN_eV": 0.12}], "in_r²SCAN": {"bader_charge_without_and_with_the_hole_e": [1.67, 2.27], "correction_for_the_hole's_images_already_included_eV": 2.01}}, {"line": "O 1s", "atom": "O9", "which_is": "surface O bonded to 4 Mg, and to Si of the species", "atoms_like_it_with_itself": 1, "bond_lengths_ang": {"Mg": [2.26, 2.33, 2.33, 2.42], "species Si": [1.62]}, "height_over_the_clean_face's_outermost_heavy_atom_ang": 0.7, "binding_energy_eV": {"r²SCAN": 536.49, "HSE06": 536.36, "PBEsol": 536.48}, "shifts": [{"from": "the substrate's own line", "eV": {"r²SCAN": 2.62, "HSE06": 2.66, "PBEsol": 2.44}, "initial-state_part_in_r²SCAN_eV": 2.7, "final-state_part_in_r²SCAN_eV": -0.08}], "in_r²SCAN": {"bader_charge_without_and_with_the_hole_e": [-1.67, -0.98], "correction_for_the_hole's_images_already_included_eV": 2.12}}, {"line": "Mg 2p3/2", "atom": "Mg10", "which_is": "surface Mg bonded to 5 O, and to Si of the species", "atoms_like_it_with_itself": 1, "bond_lengths_ang": {"O": [2.0, 2.1, 2.1, 2.18, 2.42], "species Si": [2.82]}, "height_over_the_clean_face's_outermost_heavy_atom_ang": 0.1, "binding_energy_eV": {"r²SCAN": 53.72, "HSE06": 53.78, "PBEsol": 53.58}, "shifts": [{"from": "the substrate's own line", "eV": {"r²SCAN": 0.58, "HSE06": 0.63, "PBEsol": 0.57}, "initial-state_part_in_r²SCAN_eV": 0.65, "final-state_part_in_r²SCAN_eV": -0.07}], "in_r²SCAN": {"bader_charge_without_and_with_the_hole_e": [1.67, 2.17], "correction_for_the_hole's_images_already_included_eV": 2.06}}, {"line": "Mg 2p3/2", "atom": "Mg11", "which_is": "surface Mg bonded to 5 O", "atoms_like_it_with_itself": 1, "bond_lengths_ang": {"O": [2.0, 2.05, 2.06, 2.06, 2.07]}, "height_over_the_clean_face's_outermost_heavy_atom_ang": -2.2, "binding_energy_eV": {"r²SCAN": 53.64, "HSE06": 53.66, "PBEsol": 53.48}, "shifts": [{"from": "the substrate's own line", "eV": {"r²SCAN": 0.5, "HSE06": 0.51, "PBEsol": 0.47}, "initial-state_part_in_r²SCAN_eV": 0.53, "final-state_part_in_r²SCAN_eV": -0.03}], "in_r²SCAN": {"bader_charge_without_and_with_the_hole_e": [1.66, 2.26], "correction_for_the_hole's_images_already_included_eV": 1.89}}], "agreement_of_the_functionals": {"shifts_whose_sign_they_agree_on": 11, "shifts_whose_sign_they_disagree_on": 0, "their_mean_span": "0.10 eV, or 6% of the shifts' mean size"}, "clean_face's_top_atoms'_binding_energies_in_r²SCAN_eV": ["O bonded to 5 Mg, 0.0 Å deep: 533.71", "Mg bonded to 5 O, 0.0 Å deep: 53.87"], "structure": {"about": "In Å, with z along the outward normal. The atoms with lines are numbered, and the rest of the species and the slab's nearest atoms follow.", "cell_ang": [[11.866, 0.0, 0.0], [0.0, 11.866, 0.0], [0.0, 0.0, 20.0]], "atoms": ["Si1 0.00 0.00 0.00", "Cl2 -4.67 -2.25 0.44", "Cl3 1.43 1.44 0.41", "Si4 -2.49 -2.49 0.51", "Cl5 -2.24 -2.24 2.59", "Cl6 0.80 -1.68 0.82", "Mg7 -1.75 -4.72 -2.19", "Mg8 1.36 1.36 -2.27", "O9 -0.17 -0.17 -1.60", "Mg10 -1.83 -1.83 -2.15", "Mg11 -0.25 -0.25 -4.49", "Cl -2.25 -4.67 0.44", "Cl -1.68 0.81 0.82", "O 2.76 2.76 -2.29", "O -0.24 -0.24 -6.49", "O -3.24 -3.24 -2.32", "O -1.69 -1.69 -4.32", "O -1.69 1.22 -4.33", "O 1.22 -1.69 -4.33", "O 1.22 1.22 -4.33", "O -3.22 -6.20 -2.30", "O -0.25 2.71 -2.26", "O 2.71 -0.25 -2.26", "O -3.17 -0.22 -2.26", "O -0.22 -3.17 -2.26", "O -0.24 -6.18 -2.27", "O -1.72 -4.69 -4.37", "Mg -1.82 1.34 -2.25", "Mg 1.34 -1.82 -2.25", "Mg -4.72 -1.75 -2.19", "Mg -1.72 -1.72 -6.45", "Mg -1.72 1.24 -6.45", "Mg 1.24 -1.72 -6.45", "Mg 1.24 1.24 -6.45", "Mg 2.74 2.74 -4.38", "Mg 4.24 1.24 -2.29", "Mg 1.24 4.24 -2.29"]}, "run_times": ["the ground state of a slab in VASP, in PBEsol and then r²SCAN and then HSE06, with its answer to a field (104 atoms): 809 s on 16 vCPUs (Intel Xeon).", "a core hole of a slab in VASP, in PBEsol and then r²SCAN and then HSE06, 11 runs (104 atoms): 278 to 1,098 s each on 16 vCPUs (AMD EPYC, Intel Xeon)."]}